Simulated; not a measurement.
{"formula": "Zr3AlC", "space_group": "Cmcm", "property": "phonon-limited electrical resistivity", "method": {"name": "Harmonic phonons and their coupling to the electrons by linear response in r²SCAN, without spin–orbit coupling, and then the Boltzmann equation, whose result our own script scales to the converged plasma energy", "program": "dft", "known_error": "In our tests it gave 0.35 to 1.6 times the measured resistivities of 37 compounds, and typically 0.85 times."}, "notes": ["The mesh of phonons stands for a supercell 12 Å wide. The electrons' smearing of 0.4 eV, with which the phonons were calculated, can hide a weak charge-density wave. For the sums over the Fermi surface, the phonons and their coupling were interpolated onto a much denser mesh.", "The resistivity that is given without an axis is the inverse of the conductivity's mean over directions, the mean free path is a mean too, and the plasma energy a root mean square.", "In our tests on 20 superconductors, λ in r²SCAN was typically 1.5 times the value inferred from experiment."], "caution": "Some of these results are doubtful; see the notes after them.", "structure": {"cell": {"a": 3.409, "b": 11.671, "c": 9.15}, "sites": [["Zr", "4c", 0, 0.0439, 0.25], ["Zr", "8f", 0, 0.3722, 0.0419], ["Al", "4c", 0, 0.7491, 0.25], ["C", "4a", 0, 0, 0]], "relaxed_in": "r²SCAN", "starting_structure": "a calculated one from the Alexandria database"}, "values": {"resistivity_300K_microohm_cm": 39, "resistivity_by_axis_300K_microohm_cm": {"a": 21, "b": 93, "c": 52}, "resistivity_rise_300K_percent_per_K": 0.39, "resistivity_77K_microohm_cm": 5.1, "resistivity_of_8nm_wire_along_best_of_three_axes_300K_microohm_cm": 27, "current_weighted_mean_free_path_300K_nm": 3.8, "drude_lifetime_300K_fs": 8.9, "electronic_thermal_conductivity_by_wiedemann_franz_300K_W_per_m_K": 19, "plasma_energy_eV": 3.8, "plasma_energy_by_axis_eV": {"a": 5.3, "b": 2.3, "c": 3.0}, "root_mean_square_fermi_speed_1e6_m_per_s": 0.39, "states_of_both_spins_at_fermi_level_per_eV_per_atom": 0.64, "electron_phonon_coupling_lambda": 0.41, "transport_electron_phonon_coupling": 0.5, "phonon_energy_below_which_half_of_the_transport_coupling_lies_meV": 20, "phonon_energy_below_which_half_of_the_resistivity_at_77K_lies_meV": 16}, "ground_state": {"method": "r²SCAN", "program": "dft", "energy_above_hull_meV_per_atom": 2, "magnetic_order": "none"}, "notes_on_the_results": {"notes": ["In μΩ cm, the resistivity is 1207 times the transport coupling, λ_tr, over the square of the plasma energy in eV, times 0.92 for how fully 300 K excites the phonons, and times 1.00 for the rest: the current favours the states that scatter least, and the bands change within kT of the Fermi level. The rise with temperature and the value at 77 K are by Ziman's formula, which at 77 K lay 10 to 80% above the full Boltzmann equation in our tests.", "The wire is a square one along a, the best of three directions at right angles, whose walls scatter every electron diffusely. Wires in other directions may differ: in our two tests on cubic metals, they gave up to 7% more in NiAl, and about twice as much in ReO₃.", "The mean free path isn't scaled to the converged plasma energy, and its convergence with the mesh for the Fermi surface wasn't checked. With an eighth of the points on the mesh for the Fermi surface, the resistivity comes out within 1%, and the wire's differs by 1%. The full mesh's density of states is within 3% of the converged one. The phonons' own mesh wasn't refined. At q = (0, 0, 0.5), q = (0, 1, 0), q = (0.5, 0.5, 0) and q = (0.5, 0.5, 0.5) in the reciprocal axes of the cell that is given, where a distortion would double the primitive cell, the phonons are merely interpolated, so an instability there could be missed."]}, "run_times": {"this_property": ["r²SCAN single point, 2 runs (10 atoms): 6 s (81 k-points) and 19 s (576 k-points) on 4 vCPUs (Intel Xeon).", "r²SCAN relaxation (10 atoms, 192 k-points, 3 steps): 7 s on 16 vCPUs (Intel Xeon).", "r²SCAN DFPT electron–phonon coupling with its ground state, Boltzmann resistivity and Eliashberg equations (10 atoms, 270 k-points, 10-point q-mesh, 5,120-point fine k- and q-mesh): 63 min on 60 vCPUs (Intel Xeon).", "Together these used 63 vCPU-hours."]}}